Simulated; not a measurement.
{"formula": "Ni5Pd4Pt", "space_group": "P4/mmm", "property": "relaxed structure and formation energy", "method": {"name": "r²SCAN", "program": "dft", "known_error": "On magnetic metals in our tests, it missed measured formation enthalpies by 0.08 eV per atom and volumes by 2% on average. Its competing phases and elements may have used any of our builds. Put on one zero, their energies agreed within 0.13 meV per atom in nine of ten, but about one magnetic run in fifty ended in another state."}, "notes": ["A learned potential took the relaxation's first steps, and DFT finished it. No distortion of lower symmetry was looked for, except any that an order of spins or orbitals brings, so the crystal may be unstable against one.", "The values with spin–orbit coupling rest on a further run, with no atom moved and the spins started along c. All the others leave it out.", "The hull is built from a list of measured and predicted phases of these elements, in the same method. Most of those were relaxed by a learned potential and then loosely by DFT, which in a few left the potential's cell as it was.", "In our tests the cohesive energies of 22 transition metals missed by 0.4 eV per atom on average, and a compound carries its elements' errors in proportion.", "The states at the Fermi level are averaged over about 0.1 eV.", "A label such as Ni1 counts that element's sites, in the structure's order.", "The formation energy is relative to ferromagnetic fcc Ni, fcc Pd (ferromagnetic in r²SCAN, unlike the real metal; the moments lower that metal by about 10 meV per Pd atom) and fcc Pt.", "Our list of phases has no other structure of this formula, so none was compared.", "r²SCAN can give a metal moments that are too large, or that the real one lacks, and can choose the wrong order."], "caution": "Some of these results are doubtful; see the notes after them.", "values": {"formation_energy_eV_per_atom": 0.001, "energy_above_hull_meV_per_atom": 49, "cohesive_energy_eV_per_atom": 4.53, "band_gap_eV": 0.0, "states_at_fermi_level_per_eV_per_atom": 1.24, "unenhanced_sommerfeld_coefficient_mJ_per_K2_per_mol_of_atoms": 2.91, "density_g_per_cm3": 11.72, "volume_Å3_per_atom": 12.95, "magnetic_order": "ferromagnetic", "kind_of_order_is_decided_in_this_method": true, "net_moment_μB_per_formula_unit": 6.14, "formation_energy_with_spin_orbit_eV_per_atom": 0.003, "band_gap_with_spin_orbit_eV": 0.0, "states_at_fermi_level_with_spin_orbit_per_eV_per_atom": 1.25, "dimensions_of_bonding": 3, "is_polar": false, "nearest_neighbours_Å": {"Ni–Pd": 2.61, "Ni–Pt": 2.61}, "neighbours": {"Ni1": "8 Pd at 2.61 Å and 4 Ni at 2.69 Å [cuboctahedron]", "Ni2": "8 Pd at 2.61 Å and 4 Ni at 2.69 Å [cuboctahedron]", "Ni3": "4 Pt at 2.61 Å, 4 Pd at 2.62 Å and 4 Ni at 2.69 Å [cuboctahedron]", "Pd1": "8 Ni at 2.61 Å and 4 Pd at 2.69 Å [cuboctahedron]", "Pd2": "8 Ni (4 at 2.61 and 4 at 2.62 Å) and 4 Pd at 2.69 Å [cuboctahedron]", "Pt": "8 Ni at 2.61 Å and 4 Pt at 2.69 Å [cuboctahedron]"}, "shortest_distances_of_other_pairs_Å": {"Pd–Pt": 3.58}, "lowest_mixture_of_other_formulas": [{"formula": "NiPd3", "space_group": "P4/mmm", "share_of_atoms": 0.533, "formation_energy_eV_per_atom": -0.023, "structure_is_by_analogy": true}, {"formula": "Ni3Pt", "space_group": "Pm-3m", "share_of_atoms": 0.4, "formation_energy_eV_per_atom": -0.09, "structure_is_from": "the Materials Project"}, {"formula": "Ni", "share_of_atoms": 0.067}], "energy_above_that_mixture_meV_per_atom": 49}, "structure": {"cell": {"a": 2.695, "c": 17.838}, "sites": [["Ni", "1a", 0, 0, 0], ["Ni", "2g", 0, 0, 0.1995], ["Ni", "2g", 0, 0, 0.3999], ["Pd", "2h", 0.5, 0.5, 0.0998], ["Pd", "2h", 0.5, 0.5, 0.2993], ["Pt", "1d", 0.5, 0.5, 0.5]], "relaxed_in": "r²SCAN", "before_relaxation": {"source": "a calculated one from the Alexandria database", "space_group": "P4/mmm", "cell": {"a": 2.989, "c": 14.939}, "sites": [["Ni", "1a", 0, 0, 0], ["Ni", "2g", 0, 0, 0.1997], ["Ni", "2g", 0, 0, 0.4012], ["Pd", "2h", 0.5, 0.5, 0.1], ["Pd", "2h", 0.5, 0.5, 0.2995], ["Pt", "1d", 0.5, 0.5, 0.5]]}}, "notes_on_the_results": {"notes": ["The crystal's relaxation moved far from the starting structure."]}, "run_times": {"relaxation_and_ground_state": ["The learned potential PET-OMat, first guess at the structure, which DFT may not use (10 atoms): 11 s on 4 vCPUs (Intel Xeon).", "r²SCAN single point, 30 runs: from 14 s (10 atoms, 64 k-points, spin-polarised) to 1.9 min (20 atoms, 121 k-points, spin-polarised, light settings) on 4 vCPUs (Intel Xeon), summing to 19 min.", "r²SCAN single point, 24 runs (20 atoms, spin-polarised, light settings): from 23 s to 96 s (both of those: 128 k-points) on 16 vCPUs (Intel Xeon), summing to 22 min.", "r²SCAN relaxation, 5 runs (spin-polarised): from 18 s (10 atoms, 392 k-points, 4 steps) to 76 s (20 atoms, 168 k-points, 5 steps) on 16 vCPUs (Intel Xeon), summing to 3.2 min.", "r²SCAN single point (10 atoms, 288 k-points, spin-polarised, light settings): 1.7 min on 4 vCPUs (Intel Xeon).", "r²SCAN single point with band energies (10 atoms, 676 k-points, bands at 198 k-points, spin-polarised): 56 s on 16 vCPUs (Intel Xeon).", "r²SCAN single point with density of states (10 atoms, 162 k-points, 1,296-point k-mesh for the density of states, spin-polarised): 20 s on 16 vCPUs (Intel Xeon).", "r²SCAN+SOC single point with density of states (10 atoms, 162 k-points, 1,296-point k-mesh for the density of states): 94 s on 16 vCPUs (Intel Xeon).", "Together these used 8.9 vCPU-hours."]}}